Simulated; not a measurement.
{"formula": "Ba4Ta2WO12", "space_group": "R3m", "property": "band gap under pressure", "method": {"name": "r²SCAN, from cells of slightly less and more volume with the shape and atoms relaxed, at 0 K", "program": "dft", "known_error": "In our tests of r²SCAN on nine mostly stiff crystals without moments, the gap's dE/d ln V was on average 1.0 eV from the measured one and its dE/dP 7 meV per GPa, though a soft crystal's error per GPa can be many times that."}, "notes": ["The slopes leave out spin–orbit coupling, which can change them.", "The remaining notes are on the crystal's structure and ground state.", "In a wide-gap oxide of Ti, V, Nb, Ta, Mo or W, the gap in r²SCAN is typically 0 to 15% below the measured edge of absorption, by our tests.", "With spin–orbit coupling a gap in r²SCAN is usually too narrow, so it needn't be nearer the real one than the gap without."], "caution": "Some of these results are doubtful; see the notes after them.", "values": {"gap_slope_with_pressure_meV_per_GPa": 6.8, "gap_slope_with_log_volume_eV": -0.81, "least_direct_gap_slope_with_log_volume_eV": -0.81, "hydrostatic_bulk_modulus_GPa": 119}, "structure": {"cell": {"a": 5.779, "c": 28.181}, "sites": [["Ba", "3a", 0, 0, 0], ["Ba", "3a", 0, 0, 0.1505], ["Ba", "3a", 0, 0, 0.4218], ["Ba", "3a", 0, 0, 0.5782], ["Ta", "3a", 0, 0, 0.2883], ["Ta", "3a", 0, 0, 0.7105], ["W", "3a", 0, 0, 0.8671], ["O", "9b", 0.1634, 0.8366, 0.7418], ["O", "9b", 0.1639, 0.8361, 0.3269], ["O", "9b", 0.1654, 0.8346, 0.9137], ["O", "9b", 0.1754, 0.8246, 0.5026]], "relaxed_in": "r²SCAN", "starting_structure": "a guess, made by putting other elements into another crystal's structure, and relaxing or resizing it with learned potentials"}, "ground_state": {"method": "r²SCAN", "program": "dft", "energy_above_hull_meV_per_atom": 0, "band_gap_eV": 3.37, "band_gap_with_spin_orbit_eV": 3.27, "magnetic_order": "none"}, "notes_on_the_results": {"notes": ["With 2% less and more volume (steps of 0.02 in ln V), and the shape and atoms relaxed, the pressure changes by +2.52 and −2.25 GPa, which is a bulk modulus of 119 GPa. Each 1% of volume changes a by 0.28% and c by 0.45%.", "The r²SCAN gap changes by +15 meV when squeezed and by −17 meV when stretched, so dE/d ln V is −0.81 eV and dE/dP is 6.8 meV per GPa.", "The gap stays direct, so the least direct gap has nearly the same slope.", "A slope of under 1 eV in the volume is within the method's error, so even its sign is unsure."]}, "run_times": {"this_property": ["r²SCAN relaxation in a fixed cell, 5 runs (19 atoms, 196 k-points): from 22 s (5 steps) to 37 s (7 steps) on 16 vCPUs (AMD EPYC), summing to 2.4 min.", "r²SCAN single point with band energies, 3 runs (19 atoms, 32 k-points): from 19 s (bands at 20 k-points) to 21 s (bands at 26 k-points) on 4 vCPUs (AMD EPYC), summing to 59 s.", "Together these used 43 vCPU-minutes."]}}